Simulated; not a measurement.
{"formula": "CsRb2Mn3Cl9", "space_group": "R-3m", "property": "electric field gradients and quadrupole couplings", "method": {"name": "r²SCAN+U+rVV10 (U = 1.7 eV on Mn)", "program": "dft", "known_error": "In our tests on 74 crystals, none a known magnet or with a U, 83 quadrupole couplings lay typically 10% from the measured ones, but small ones can be far off, and in four salts with nearly degenerate d orbitals Fe's Mössbauer splittings were mostly 1.6 to 3 times too large."}, "notes": ["The gradients are for atoms at rest. Vzz is the tensor's principal value of largest size. A coupling is the size of eQVzz/h, for the isotope's tabulated quadrupole moment Q (Stone, IAEA, INDC(NDS)-0833, 2021). A site's number counts its element's sites in the structure's order.", "The gradients are those of the magnetic state, whose order, uneven filling of the orbitals or slight distortion can give a site a gradient or an asymmetry that the structure's symmetry forbids. Where it makes a site's atoms differ, the largest is given. An NQR line leaves out the hyperfine field of that order, which would split it.", "The remaining notes are on the crystal's structure and ground state.", "In our tests on five chlorides and bromides, the gap in r²SCAN with a U was up to 1.5 eV too narrow.", "r²SCAN+U+rVV10 can choose the wrong magnetic order, or give one to a crystal that really has none."], "structure": {"cell": {"a": 7.129, "c": 27.056}, "sites": [["Cs", "3a", 0, 0, 0], ["Rb", "6c", 0, 0, 0.2208], ["Mn", "3b", 0, 0, 0.5], ["Mn", "6c", 0, 0, 0.3856], ["Cl", "9e", 0.5, 0, 0], ["Cl", "18h", 0.1626, 0.8374, 0.5564]], "relaxed_in": "r²SCAN+U+rVV10 (U = 1.7 eV on Mn)", "starting_structure": "a calculated one, made by putting other elements into a structure from the Materials Project or the Crystallography Open Database and relaxing it with the learned potential PET-OMat"}, "values": {"sites": {"Cs": {"Vzz_1e21_V_per_m2": 1.79, "asymmetry": 0.0, "isotope": "133Cs", "quadrupole_coupling_size_MHz": 0.149, "highest_NQR_line_MHz": 0.032}, "Rb": {"Vzz_1e21_V_per_m2": 1.03, "asymmetry": 0.0, "isotope": "87Rb", "quadrupole_coupling_size_MHz": 3.33, "highest_NQR_line_MHz": 1.67}, "Mn1": {"Vzz_1e21_V_per_m2": -0.4, "asymmetry": 0.0, "isotope": "55Mn", "quadrupole_coupling_size_MHz": 3.17, "highest_NQR_line_MHz": 0.952}, "Mn2": {"Vzz_1e21_V_per_m2": -0.182, "asymmetry": 0.0, "isotope": "55Mn", "quadrupole_coupling_size_MHz": 1.46, "highest_NQR_line_MHz": 0.437}, "Cl1": {"Vzz_1e21_V_per_m2": 9.66, "asymmetry": 0.06, "Vzz_axis": "towards a neighbouring Mn", "isotope": "35Cl", "quadrupole_coupling_size_MHz": 19.1, "highest_NQR_line_MHz": 9.55}, "Cl2": {"Vzz_1e21_V_per_m2": -5.13, "asymmetry": 0.46, "Vzz_axis": "at right angles to c", "isotope": "35Cl", "quadrupole_coupling_size_MHz": 10.1, "highest_NQR_line_MHz": 5.24}}}, "ground_state": {"method": "r²SCAN+U+rVV10", "program": "dft", "energy_above_hull_meV_per_atom": 4, "magnetic_order": "antiferromagnetic"}, "notes_on_the_results": {"notes": ["By Löwdin's projections, Cl1's p orbital along the axis of Vzz holds 1.81 electrons, and the two across it 1.91 each on average; Cl2's p orbital along the axis of Vzz holds 1.94 electrons, and the two across it 1.85 each on average. These counts move charge from anions to cations, so they compare only between sites with like neighbours, and to about 0.03 electron. In our tests an imbalance of under 0.2 electron followed the gradient poorly."]}, "run_times": {"this_property": ["r²SCAN+U+rVV10 single point with electric field gradients (30 atoms, 64 k-points, spin-polarised): 47 s on 16 vCPUs (Intel Xeon).", "r²SCAN+U+rVV10 single point (30 atoms, 64 k-points, spin-polarised): 30 s on 16 vCPUs (AMD EPYC).", "Together these used 21 vCPU-minutes."]}}